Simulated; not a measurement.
{"formula": "BaSr2As2", "space_group": "P-3m1", "property": "spin–orbit splittings at the band edges", "method": {"name": "r²SCAN with spin–orbit coupling", "program": "dft", "known_error": "In our tests on 11 semiconductors with no atom heavier than tellurium, r²SCAN's split-off energies were typically 5% under the measured ones (in Carrier and Wei, arXiv:cond-mat/0403409), while its gaps are usually too narrow, and its spin splittings have had only one test against measurement (Sakano et al., arXiv:1205.3005)."}, "notes": ["The bands, and so the gap, were made self-consistent with spin–orbit coupling, with no atom moved.", "The crystal has an inversion, which with time reversal keeps every level twofold, so no band's spins are split.", "The remaining notes are on the crystal's structure and ground state.", "The gap in r²SCAN+rVV10 is typically 20 to 30% too narrow, by our tests."], "values": {"r²SCAN_gap_without_the_coupling_eV": 1.74, "r²SCAN_gap_with_the_coupling_eV": 1.73, "valence_top_at": "Γ", "conduction_bottom_at": "M", "valence_spin_splitting_meV": 0, "valence_spin_splitting_coefficient_α_eV_Å": 0, "conduction_spin_splitting_meV": 0, "conduction_spin_splitting_coefficient_α_eV_Å": 0}, "structure": {"cell": {"a": 5.116, "c": 7.905}, "sites": [["Ba", "1a", 0, 0, 0], ["Sr", "2d", "1/3", "2/3", 0.3496], ["As", "2d", "1/3", "2/3", 0.7591]], "relaxed_in": "r²SCAN+rVV10", "starting_structure": "a calculated one from the Alexandria database"}, "ground_state": {"method": "r²SCAN+rVV10", "program": "dft", "energy_above_hull_meV_per_atom": 2, "magnetic_order": "none"}, "notes_on_the_results": {"notes": ["Without the coupling, neither edge is a threefold level that lies clear of the other bands, so no split-off energy is given."]}, "run_times": {"this_property": ["r²SCAN single point, 2 runs (5 atoms): 7 s (75 k-points) and 9 s (288 k-points) on 4 vCPUs (AMD EPYC).", "r²SCAN single point with band energies, 4 runs (5 atoms, 75 k-points): from 8 s (bands at 21 k-points) to 12 s (bands at 61 k-points) on 4 vCPUs (AMD EPYC), summing to 38 s.", "r²SCAN+SOC single point with band energies (5 atoms, 75 k-points, with a search for the band edges over many further k-points): 9 s on 16 vCPUs (AMD EPYC).", "Together these used 6.0 vCPU-minutes."]}}